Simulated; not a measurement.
{"formula": "AgBiF4", "space_group": "P4/mmm", "property": "point defect", "of": {"defect": "interstitial Bi"}, "method": {"name": "HSE06 supercell at one k-point, with the atoms held where r²SCAN left them after a search in PBEsol, and corrected for its size", "program": "VASP 6.6.1, with our DFT code for the band gap and the permittivities, and pydefect 0.10.1 for the correction"}, "notes": ["Charges from +3 to +1 were calculated, in a supercell of 48 atoms whose images lie 9.8 Å apart. There, at one mean-value k-point, away from Γ, VASP relaxed 21 defect structures with PBEsol, and then, with r²SCAN, the best at each charge that the defect held. A relaxation stops, often at its first step in the second functional, once it is predicted to gain under 4 meV more in the first or 8 meV in the second, and that gain is counted. One that runs out of steps may have up to 50 meV left. The size correction (after Kumagai and Oba) uses a static permittivity of 9 to 75 by axis.", "Each charge's spin was chosen at a k-point that splits degenerate levels, and in PBEsol unless another came close there, so a higher one may be the true one. Only its likeliest places were calculated, so a lower one may have been missed. Only the nearest neighbours are listed, so longer bonds may be left out.", "The remaining notes are on the crystal's structure and ground state.", "r²SCAN puts Cu's and Ag's filled d levels too high, so such a compound's gap is typically 1 to 2 eV too narrow, and can close.", "With spin–orbit coupling a gap in r²SCAN is usually too narrow, so it needn't be nearer the real one than the gap without."], "caution": "Some of these results are doubtful; see the notes after them.", "values": {"host_band_gap_eV": 3.81, "stable_charges": null, "transition_levels": [{"charges": "+3/+2", "above_valence_band_eV": 2.7, "below_conduction_band_eV": 1.11}, {"charges": "+2/+1", "above_valence_band_eV": 2.87, "below_conduction_band_eV": 0.94}, {"charges": "+1/0", "above_valence_band_eV": null, "below_conduction_band_eV": null}]}, "structure": {"cell": {"a": 3.957, "c": 5.816}, "sites": [["Ag", "1a", 0, 0, 0], ["Bi", "1d", 0.5, 0.5, 0.5], ["F", "4i", 0, 0.5, 0.2734]], "relaxed_in": "r²SCAN", "starting_structure": "a calculated one, made by putting other elements into a structure from the Materials Project or the Crystallography Open Database and relaxing it with the learned potential PET-OMat"}, "ground_state": {"method": "r²SCAN", "program": "our DFT code", "energy_above_hull_meV_per_atom": 19, "magnetic_order": "none"}, "notes_on_the_results": {"notes": ["VASP then ran HSE06 on three of the defect's structures and on the perfect cell, with the atoms held. Those are the states that were stable in r²SCAN or might become so, and the hybrid hasn't tested any other charge. The valence-band top is the perfect cell's highest level, moved by r²SCAN's step from its k-point to the true top, and the gap of 3.8 eV is HSE06's by our DFT code. These values leave out spin–orbit coupling, which narrows the ground state's gap by 0.49 eV.", "The study in r²SCAN has these doubts. No charge more negative than +1 was calculated. The defect may rearrange again to take more carriers, so which of those are stable isn't known. The hybrid ran only on its structures, so a level beside a charge of 0 isn't settled here either.", "As the Fermi level rises through the gap, the defect's charge seems to go from +3 to +2, then +1, then 0. (+3/+2) lies 2.70 eV above the valence-band top and 1.11 eV below the conduction-band bottom. (+2/+1) lies 2.87 eV above the valence-band top and 0.94 eV below the conduction-band bottom. (+1/0) is shallow: no supercell had that charge, and a hydrogen-like model with a calculated band mass of 0.51 free-electron masses binds it by under 0.01 eV. No negative state was found to be stable in the gap.", "At a charge of +3, it has 8 F at 2.32 to 2.44 Å, and one Ag atom has moved 3.1 Å away from it. At a charge of +2, with one unpaired electron and 47% of the atoms' spin on one Ag and three Bi, it has 8 F at 2.34 to 2.41 Å, and one Ag atom has moved 3.1 Å away from it. At a charge of +1, it has 4 F at 2.25 Å, and one Bi atom has moved 1.5 Å away from it.", "Where this defect's charge is +3 or +1, an atom has left its site, or a carrier lies some way off, so the defect has no clear centre. The size correction's point charge is then put at whichever of several places, among the defect's parts, makes the correction largest. One point charge describes so extended a defect only roughly, so those energies and their levels are less sure.", "At a charge of +1 at least one starting structure didn't settle, or rearranged the whole cell, and is left out. No run was made at a charge of 0, so a deeper state there isn't ruled out. No run was made at a negative charge, since the search stops where PBEsol shows no level of the defect's own for more electrons, so such a state isn't ruled out. The search stops at a charge of +3, though the defect has more electrons to lose. So a level may be missing where the Fermi level is low. At charges of +3 and +1, five of the structures began with this Bi exchanged with a nearby Ag. Low-lying results were relaxed at neighbouring charges too. At least one of those runs didn't settle, or rearranged the whole cell, and is left out. The promising ones were relaxed with r²SCAN too, and were to count only where they lay over 0.05 eV below the best other structure. In VASP's runs with r²SCAN, those led to a lower structure than the rest of the search did, by 1.72 eV at +3 and 1.59 eV at +2. At +3 and +2 this Bi has taken the place of one Ag, and lies 0.07 Å from that site. So the defect is there really Bi on Ag's site, with an interstitial Ag 3.21 Å away. At +3 that Ag has 8 F at 2.43 to 2.66 Å and 3 Ag at 2.79 to 2.95 Å. No barrier between the forms was calculated, so a higher one may persist, with other levels. Not every stable charge has that form, and a level between two forms holds only in equilibrium, since the atoms have to change places. The distortions that might trap a carrier at +3 were sought only on the Bi and the atoms nearest it, which needn't include the displaced Ag. Once this Bi has the site of one Ag, and that atom lies about 4.4 Å away or more, the two are taken as separate defects, and aren't counted here. Those may together cost less.", "The charge +2 is stable by only 0.08 eV, which is within this method's error, so it may not be stable at all. In such a compound of Bi, HSE06's gap may be too wide as well as too narrow, and the levels' depths err with it."], "on_the_method": {"known_error": "This sort of defect wasn't checked systematically, but donors' levels deeper than 0.1 eV were 0.3 eV from measured ones on average, and anion vacancies' 0.5 eV."}}, "run_times": {"this_property": ["Our DFT code, r²SCAN single point, 2 runs (6 atoms): 4 s (96 k-points) and 6 s (392 k-points) on 4 vCPUs (AMD EPYC).", "Our DFT code, HSE06 single point with band energies (6 atoms, 108 k-points, bands at 2 k-points): 16 s on 16 vCPUs (Intel Xeon).", "Our DFT code, r²SCAN single point with band energies (6 atoms, 216 k-points, bands at 4 k-points): 4 s on 4 vCPUs (AMD EPYC).", "Our DFT code, r²SCAN DFPT Γ-point phonons, permittivity and Born charges with their ground state (6 atoms, 150 k-points, further k-points of its own for the field's response): 51 s on 4 vCPUs (Intel Xeon).", "pydefect, finite-size charge corrections, 30 runs: 2 to 4 s each on 4 vCPUs, summing to 77 s.", "Its runs, timed or not, include those on the perfect crystal, and the semilocal search for the defect's structures."]}}